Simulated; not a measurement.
{"formula": "NbO2", "space_group": "I4_1/a", "property": "the elastic constants, and the bulk, shear and Young's moduli", "method": {"name": "small strains, starting from the crystal as relaxed in optB86b-vdW", "program": "VASP 6.6.1", "run_in": "optB86b-vdW", "as_run": ["VASP strained the relaxed crystal, in optB86b-vdW."], "in_general": "The cell is strained slightly along each independent direction, its atoms are relaxed, and the elastic constants are read from the stresses, in the ground state's own method and magnetic order. The moduli are Hill's means for a dense polycrystal at 0 K. They say how a perfect crystal gives at first, and nothing of when it yields or breaks. Our DFT code, VASP or ABINIT gives the forces and stresses, and our own scripts fit the constants to them. Outside our DFT code they also relax the atoms, and they correct VASP's stress for its cutoff."}, "notes": ["VASP strained the relaxed crystal, in optB86b-vdW."], "structure": {"origin_choice": 2, "cell": {"a": 13.707, "c": 6.023}, "sites": [["Nb", "16f", 0.1133, 0.1234, 0.4741], ["Nb", "16f", 0.125, 0.3834, 0.2212], ["O", "16f", 0.0131, 0.3735, -0.0147], ["O", "16f", 0.0272, 0.3763, 0.5056], ["O", "16f", 0.1248, 0.0237, 0.7484], ["O", "16f", 0.1254, 0.0126, 0.2569]], "relaxed_in": "optB86b-vdW", "starting_structure": "a measured one from the Crystallography Open Database"}, "values": {"bulk_modulus_in_GPa": null, "shear_modulus_in_GPa": null, "Young's_modulus_in_GPa": null}, "notes_on_the_results": {"notes": ["Stiffness: no result. A strained cell's calculation didn't finish."]}, "run_times": {"this_calculation": ["The learned potential PET-OMat, finite-difference Hessian to precondition DFT's relaxation, 2 runs (48 atoms): 28 s each on 4 vCPUs (AMD EPYC).", "VASP, optB86b-vdW relaxation in a fixed cell for the elastic constants (48 atoms, 8×8×8 k-mesh, 6 steps): 8.9 h on 32 vCPUs (AMD EPYC).", "VASP, optB86b-vdW relaxation in a fixed cell for the elastic constants, unfinished (48 atoms, 8×8×8 k-mesh): 10 h on 32 vCPUs (AMD EPYC).", "Together these used 605 vCPU-hours."]}}